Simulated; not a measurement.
{"formula": "CaYAgSe2S", "space_group": "Cmcm", "property": "phonon spectrum", "method": {"name": "harmonic phonons by finite displacements in r²SCAN", "program": "Our DFT code for the forces and phonopy 4.13 for the interpolation, with our own scripts for the force constants and sums", "known_error": "In our tests of r²SCAN, 11 of 136 crystals with a measured structure had an imaginary mode, and in 7 crystals whose lowest mode was at 20i to 73i cm⁻¹, VASP's lay within 9 cm⁻¹ of it."}, "notes": ["The force constants are from frozen waves at 6 distinct wavevectors, on a superlattice that is at least 8 Å across.", "The LO–TO splitting is from Born charges and ε∞ found by perturbation theory in our DFT code with r²SCAN.", "The optical frequencies at Γ are without the shift of the longitudinal modes.", "The zone's boundary is listed only where a wave doubles the cell.", "The dispersion's lines are in the reciprocal axes of the conventional cell, and run from Γ up to the wave that doubles the primitive cell. A point with * is interpolated, which is least sure for the lowest branches, and can make a real mode imaginary. At ζ = 0 the longitudinal modes have their shift for that direction. On a superlattice under 10 Å across, a low mode with * can be off by half or more, as one was in our test of HfVGe.", "A negative frequency is an imaginary one.", "Wavevectors q are in the reciprocal axes of the conventional cell. After ≡ comes the shortest equivalent one.", "The remaining notes are on the crystal's structure and ground state.", "r²SCAN puts Cu's and Ag's filled d levels too high, so such a compound's gap is typically 0.6 to 1.1 eV too narrow, and can close."], "caution": "Some of these results are doubtful; see the notes after them.", "values": {"has_imaginary_modes": true, "most_imaginary_frequency_cm-1": -10, "most_imaginary_at": "q = (1, 0, 0) ≡ (0, 1, 0)", "highest_frequency_cm-1": 296, "optical_frequencies_at_gamma_cm-1": [47, 57, 58, 62, 67, 73, 83, 85, 92, 103, 103, 115, 116, 127, 128, 135, 138, 138, 141, 144, 150, 153, 176, 189, 192, 194, 196, 207, 222, 245, 249, 250, 250], "highest_longitudinal_frequency_at_gamma_cm-1": 289, "frequencies_at_zone_boundary_cm-1": {"q = (1, 0, 0) ≡ (0, 1, 0)": [-10, 44, 53, 57, 58, 64, 66, 66, 69, 71, 83, 102, 103, 105, 109, 112, 112, 123, 128, 139, 144, 144, 147, 154, 172, 173, 175, 190, 191, 206, 214, 221, 250, 251, 267, 274], "q = (0, 0, 1/2)": [25, 25, 34, 34, 57, 57, 66, 66, 74, 74, 106, 106, 107, 107, 112, 112, 123, 123, 138, 138, 142, 142, 148, 148, 183, 183, 191, 191, 197, 197, 234, 234, 248, 248, 250, 250], "q = (1, 0, 1/2) ≡ (0, 1, 1/2)": [47, 47, 51, 51, 62, 62, 65, 65, 68, 68, 97, 97, 105, 105, 110, 110, 119, 119, 133, 133, 142, 142, 148, 148, 173, 173, 182, 182, 209, 209, 210, 210, 251, 251, 271, 271], "q = (1/2, 1/2, 0)": [57, 58, 61, 63, 65, 69, 73, 74, 79, 86, 102, 109, 112, 116, 124, 126, 129, 129, 138, 146, 151, 152, 156, 166, 168, 170, 180, 180, 187, 200, 208, 211, 241, 246, 289, 294], "q = (1/2, 1/2, 1/2)": [61, 61, 62, 62, 68, 68, 70, 70, 84, 84, 107, 107, 115, 115, 125, 125, 127, 127, 143, 143, 150, 150, 160, 160, 175, 175, 183, 183, 194, 194, 205, 205, 244, 244, 291, 291]}, "dispersion_cm-1": {"(ζ, 0, 0)": {"ζ = 0": [0, 0, 0, 47, 57, 58, 62, 68, 73, 83, 85, 92, 103, 103, 116, 117, 127, 128, 135, 138, 138, 141, 150, 153, 176, 189, 192, 194, 194, 196, 207, 222, 245, 249, 250, 289], "ζ = 1/2*": [56, 59, 60, 64, 65, 70, 72, 74, 79, 86, 102, 109, 113, 116, 121, 127, 129, 132, 138, 146, 151, 152, 155, 157, 168, 177, 180, 181, 189, 198, 209, 209, 241, 246, 289, 295], "ζ = 1": [-10, 44, 53, 57, 58, 64, 66, 66, 69, 71, 83, 102, 103, 105, 109, 112, 112, 123, 128, 139, 144, 144, 147, 154, 172, 173, 175, 190, 191, 206, 214, 221, 250, 251, 267, 274]}, "(0, ζ, 0)": {"ζ = 0": [0, 0, 0, 47, 57, 58, 62, 67, 73, 83, 85, 92, 103, 103, 115, 116, 128, 135, 135, 138, 138, 141, 144, 153, 176, 180, 189, 192, 196, 197, 212, 222, 249, 250, 250, 281], "ζ = 1/2*": [13, 29, 49, 50, 58, 59, 62, 66, 68, 77, 82, 97, 102, 104, 113, 115, 120, 125, 132, 139, 144, 144, 148, 151, 174, 179, 181, 184, 199, 205, 209, 221, 250, 251, 259, 278], "ζ = 1": [-10, 44, 53, 57, 58, 64, 66, 66, 69, 71, 83, 102, 103, 105, 109, 112, 112, 123, 128, 139, 144, 144, 147, 154, 172, 173, 175, 190, 191, 206, 214, 221, 250, 251, 267, 274]}, "(0, 0, ζ)": {"ζ = 0": [0, 0, 0, 47, 57, 58, 62, 67, 73, 85, 92, 99, 103, 112, 115, 116, 127, 128, 135, 138, 138, 144, 150, 153, 173, 189, 189, 192, 194, 207, 222, 240, 245, 249, 250, 250], "ζ = 1/4*": [10, 18, 31, 42, 48, 63, 66, 66, 69, 80, 98, 102, 104, 111, 111, 120, 123, 127, 136, 139, 139, 144, 150, 150, 176, 190, 190, 191, 192, 204, 227, 239, 246, 249, 249, 250], "ζ = 1/2": [25, 25, 34, 34, 57, 57, 66, 66, 74, 74, 106, 106, 107, 107, 112, 112, 123, 123, 138, 138, 142, 142, 148, 148, 183, 183, 191, 191, 197, 197, 234, 234, 248, 248, 250, 250]}}, "density_of_states": {"bin_width_cm-1": 20, "percent_of_modes": [0, 1, 8, 15, 6, 12, 12, 12, 7, 10, 6, 0, 6, 2, 3], "percent_imaginary": "<0.1"}, "mean_frequency_cm-1": null, "zero_point_energy_meV_per_atom": null, "vibrational_entropy_J_per_K_mol_atoms": null, "isochoric_heat_capacity_J_per_K_mol_atoms": null}, "structure": {"cell": {"a": 4.064, "b": 13.317, "c": 10.394}, "sites": [["Ag", "4c", 0, 0.4796, 0.25], ["Ca", "4c", 0, 0.7457, 0.25], ["Y", "4a", 0, 0, 0], ["Se", "8f", 0, 0.3535, 0.06], ["S", "4c", 0, 0.0934, 0.25]], "relaxed_in": "r²SCAN", "starting_structure": "a calculated one from the Open Quantum Materials Database"}, "ground_state": {"method": "r²SCAN", "program": "our DFT code", "energy_above_hull_meV_per_atom": 73, "magnetic_order": "none"}, "notes_on_the_results": {"notes": ["There are imaginary modes at 1 of the 6 wavevectors that were calculated. The lowest calculated mode is 10i cm⁻¹ at the zone-boundary point q = (1, 0, 0) ≡ (0, 1, 0). It has 43% of its kinetic energy on Se, 22% on Y, 19% on Ca and 13% on Ag, and moves the atoms mostly along c. Ca moves furthest. So the crystal would probably distort at 0 K, unless zero-point motion prevents it. Heat can make such a structure stable, which harmonic phonons can't show.", "The sums over the modes don't count as values, since they need every mode to be real. With every imaginary mode taken as a real one of the same size, the sums over the zone give a mean frequency of 139 cm⁻¹, a zero-point energy of 25.9 meV per atom, and at 298 K an entropy of 38.5 and a heat capacity of 23.9 J/(K·mol of atoms)."]}, "run_times": {"this_property": ["Our DFT code, r²SCAN single point (12 atoms, 96 k-points): 18 s on 4 vCPUs (AMD EPYC).", "Our DFT code, r²SCAN single point, 55 runs: from 10 s (12 atoms, 96 k-points) to 67 s (24 atoms, 48 k-points) on 16 vCPUs, summing to 25 min.", "Our DFT code, r²SCAN DFPT permittivity and Born charges with their ground state (12 atoms, 81 k-points, further k-points of its own for the field's response): 38 s on 16 vCPUs (AMD EPYC).", "phonopy, phonon spectrum and thermal properties from given force constants (12 atoms): 3 s on 4 vCPUs (AMD EPYC).", "phonopy, phonon density of states from given force constants (12 atoms): 2 s on 4 vCPUs (AMD EPYC).", "phonopy, phonon dispersion from given force constants (12 atoms): 1 s on 4 vCPUs (AMD EPYC).", "Together these used 6.8 vCPU-hours."]}}